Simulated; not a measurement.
{"formula": "Mg(OH)2", "space_group": "P-3m1", "property": "the optical frequencies, with the atoms that move in each", "method": {"name": "lattice dynamics at Γ, starting from the crystal as relaxed in HSE06", "program": "our DFT code", "run_in": "HSE06", "as_run": ["Our DFT code calculated the vibrations at Γ by perturbation theory in HSE06, for the relaxed crystal."], "in_general": "The harmonic frequencies at the zone centre of the primitive cell are calculated in the ground state's own method and magnetic order, for a metal or an insulator. They leave out the longitudinal shift, anharmonicity and the rest of the zone, so they can't show that a crystal is stable. Against 15 or more crystals' measurements, r²SCAN's and HSE06's highest frequency was typically 2 or 3% off, more if soft. Our DFT code gives the force constants, or VASP the forces on displaced atoms, from which our own scripts take them. The scripts impose the crystal's symmetry and the acoustic sum rule, and find the modes."}, "notes": ["Our DFT code calculated the vibrations at Γ by perturbation theory in HSE06, for the relaxed crystal."], "values": {"lowest_optical_vibration_at_Γ_in_cm⁻¹": 278, "highest_vibration_at_Γ_without_the_longitudinal_shift_in_cm⁻¹": 3907}, "structure": {"cell": {"a": 3.15, "c": 4.797}, "sites": [["Mg", "1a", 0, 0, 0], ["O", "2d", "1/3", "2/3", 0.2157], ["H", "2d", "1/3", "2/3", 0.4151]], "relaxed_in": "HSE06", "starting_structure": "a measured one from the Crystallography Open Database"}, "notes_on_the_results": {"notes": ["Optical vibrations at Γ in cm⁻¹, each with the element that has the largest share of its kinetic energy: 278 (×2, 99% O), 364 (×2, 58% Mg), 435 (×2, 91% H), 452 (94% O), 491 (58% Mg), 790 (×2, 99% H), 3871 (94% H), 3907 (94% H). In a polar crystal these are the transverse frequencies.", "Each element's frequency in cm⁻¹, if one of its atoms moved in every primitive cell, all in step, with the other atoms held, as a root mean square over sites and directions: Mg 314, O 624 and H 2240. That leaves out the forces between an atom and its own copies, the nearest 3.2 Å away, so an atom that moved alone could be far faster. The root mean square of all the frequencies at Γ, with the three acoustic ones as zero, is 1477 cm⁻¹."]}, "run_times": {"this_calculation": ["Our DFT code, HSE06 DFPT Γ-point phonons with their ground state (5 atoms, 245 k-points): 47 s on 16 vCPUs (Intel Xeon)."]}}